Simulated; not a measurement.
{"formula": "CsRb3Au6S5", "space_group": "P31m", "property": "orbital make-up of the electronic states", "method": {"name": "r²SCAN+rVV10, with Löwdin's projections of the states", "program": "our DFT code", "known_error": "In our tests on 61 crystals, our DFT code and VASP agreed within 0.05 eV on a centre and 1 point on a share nine times in ten, but another choice of orbitals often changes a share by 10 to 60% of itself, and typically moves a centre by 0.1 eV, or by 0.3 for an early metal's d and 0.7 for a metal's p."}, "notes": ["Our DFT code projects the states on free atoms' orbitals, made orthogonal by Löwdin's method, and our own script averages over energy, so counts and shares are approximate.", "A shell's centre is the mean energy of the middle 80% of its filled states, over all its element's atoms, and its marks are the means around their 10% and 90% points. Its count includes its share of the bonds, so a formally empty shell has one too.", "Energies are from the valence-band top, and states are counted down to −12 eV, or −17 for Cs 5p, Rb 4p and S 3p. A shell may have gaps between its marks, so its centre is a mean and needn't be a level. Weight in a distant band can pull a mark far out, and the centre too.", "The shares of the highest filled and the lowest empty state are means over any states that are degenerate with them. Those within 0.3 eV can differ, since a flatter band nearby can outweigh that state.", "The empty d shell of Cs isn't projected on, so the other atoms' shares take in part of that weight.", "These states are calculated without spin–orbit coupling, which would split Au 5d, Cs 5p and Rb 4p.", "The remaining notes are on the crystal's structure and ground state.", "The gap in r²SCAN+rVV10 is typically 20 to 30% too narrow, by our tests.", "With spin–orbit coupling a gap in r²SCAN+rVV10 is usually too narrow, so it needn't be nearer the real one than the gap without."], "caution": "Some of these results are doubtful; see the notes after them.", "values": {"filled_shells": {"Cs 5p": {"electrons_per_atom": 6.0, "centre_eV": -7.86, "lower_mark_eV": -7.9, "upper_mark_eV": -7.6}, "Rb 4p": {"electrons_per_atom": 6.0, "centre_eV": -10.67, "lower_mark_eV": -10.7, "upper_mark_eV": -10.6}, "Au 5d": {"electrons_per_atom": 9.6, "centre_eV": -3.11, "lower_mark_eV": -4.9, "upper_mark_eV": -1.6}, "S 3p": {"electrons_per_atom": 4.8, "centre_eV": -2.57, "lower_mark_eV": -5.7, "upper_mark_eV": -0.2}}, "shares_within_0.3_eV_of_the_valence_band_top_percent": {"S 3p": 66, "Au 5d": 26, "the rest": 8}, "shares_within_0.3_eV_of_the_conduction_band_bottom_percent": {"S 3p": 8, "Au 5d": 2, "the rest": 90}, "shares_of_the_highest_filled_state_percent": {"S 3p": 55, "Au 5d": 32, "the rest": 13}, "shares_of_the_lowest_empty_state_percent": {"S 3p": 7, "Au 5d": 1, "the rest": 91}}, "structure": {"cell": {"a": 9.945, "c": 5.11}, "sites": [["Cs", "1a", 0, 0, 0], ["Rb", "3c", 0.4007, 0, 0.3115], ["Au", "6d", 0.1724, 0.717, 0.7833], ["S", "2b", "1/3", "2/3", 1.0445], ["S", "3c", 0.7445, 0, 0.5152]], "relaxed_in": "r²SCAN+rVV10", "starting_structure": "a calculated one, made by putting other elements into a structure from the Materials Project or the Crystallography Open Database and relaxing it with the learned potential PET-OMat"}, "ground_state": {"method": "r²SCAN+rVV10", "program": "our DFT code", "energy_above_hull_meV_per_atom": 12, "magnetic_order": "none"}, "notes_on_the_results": {"notes": ["The highest energy at which Cs 5p holds most of the states is −7.67 eV, and the next band begins 1.60 eV above that. The highest energy at which Rb 4p holds most of the states is −10.57 eV, and the next band begins 2.65 eV above that.", "The rest of the states lies in shells that aren't named, such as most elements' outer s, or in no orbital, as between the atoms. At the conduction-band bottom it is so large that the named shells are a poor description. Most metals' empty p shells aren't projected on, so their neighbours' counts and shares take in part of that weight."]}, "run_times": {"this_property": ["Our DFT code, r²SCAN+rVV10 single point with density of states (15 atoms, 45 k-points, 539-point k-mesh for the density of states): 35 s on 16 vCPUs (AMD EPYC)."]}}